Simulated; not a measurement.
{"formula": "Rb3Na2CuP2", "space_group": "P6_3/mmc", "property": "orbital make-up of the electronic states", "method": {"name": "r²SCAN+rVV10, with Löwdin's projections of the states", "program": "our DFT code", "known_error": "In our tests on 61 crystals, our DFT code and VASP agreed within 0.05 eV on a centre and 1 point on a share nine times in ten, but another choice of orbitals often changes a share by 10 to 60% of itself, and typically moves a centre by 0.1 eV, or by 0.3 for an early metal's d and 0.7 for a metal's p."}, "notes": ["Our DFT code projects the states on free atoms' orbitals, made orthogonal by Löwdin's method, and our own script averages over energy, so counts and shares are approximate.", "A shell's centre is the mean energy of the middle 80% of its filled states, over all its element's atoms, and its marks are the means around their 10% and 90% points. Its count includes its share of the bonds, so a formally empty shell has one too.", "Energies are from the valence-band top, and states are counted down to −12 eV, or −17 for Rb 4p and P 3p. A shell may have gaps between its marks, so its centre is a mean and needn't be a level. Weight in a distant band can pull a mark far out, and the centre too.", "The shares of the highest filled and the lowest empty state are means over any states that are degenerate with them. Those within 0.3 eV can differ, since a flatter band nearby can outweigh that state.", "These states are calculated without spin–orbit coupling, which would split Rb 4p."], "caution": "Some of these results are doubtful; see the notes after them.", "structure": {"cell": {"a": 5.338, "c": 18.992}, "sites": [["Rb", "2c", "1/3", "2/3", 0.25], ["Rb", "4f", "1/3", "2/3", 0.0504], ["Na", "4e", 0, 0, 0.1501], ["Cu", "2d", "1/3", "2/3", 0.75], ["P", "4f", "1/3", "2/3", 0.6339]], "relaxed_in": "r²SCAN+rVV10", "starting_structure": "a calculated one, made by putting other elements into a structure from the Materials Project or the Crystallography Open Database and relaxing it with the learned potential PET-OMat"}, "values": {"filled_shells": {"Rb 4p": {"electrons_per_atom": 6.0, "centre_eV": -12.23, "lower_mark_eV": -12.6, "upper_mark_eV": -11.9}, "Cu 3d": {"electrons_per_atom": 9.8, "centre_eV": -2.28, "lower_mark_eV": -2.9, "upper_mark_eV": -1.2}, "P 3p": {"electrons_per_atom": 4.7, "centre_eV": -1.29, "lower_mark_eV": -2.9, "upper_mark_eV": -0.2}}, "shares_within_0.3_eV_of_the_valence_band_top_percent": {"P 3p": 73, "Cu 3d": 18, "the rest": 8}, "shares_within_0.3_eV_of_the_conduction_band_bottom_percent": {"P 3p": 8, "Cu 3d": 4, "the rest": 88}, "shares_of_the_highest_filled_state_percent": {"P 3p": 78, "Cu 3d": 17, "the rest": 5}, "shares_of_the_lowest_empty_state_percent": {"Cu 3d": 5, "the rest": 95}}, "ground_state": {"method": "r²SCAN+rVV10", "program": "our DFT code", "energy_above_hull_meV_per_atom": 18, "magnetic_order": "none"}, "notes_on_the_results": {"notes": ["The highest energy at which Rb 4p holds most of the states is −11.83 eV, and the next band begins 2.45 eV above that.", "The rest of the states lies in shells that aren't named, such as most elements' outer s, or in no orbital, as between the atoms. At the conduction-band bottom it is so large that the named shells are a poor description. Most metals' empty p shells aren't projected on, so their neighbours' counts and shares take in part of that weight.", "The remaining notes are on the crystal's structure and ground state.", "At its size, the gap in r²SCAN+rVV10 is typically 20 to 40% too narrow, by our tests, and can be under half the real one."]}, "run_times": {"this_property": ["Our DFT code, r²SCAN+rVV10 single point with density of states (16 atoms, 147 k-points, 432-point k-mesh for the density of states): 13 s on 16 vCPUs (AMD EPYC)."]}}